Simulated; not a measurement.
{"formula": "PrFe4B4", "space_group": "P4_2/n", "property": "magnetic moments under pressure", "method": {"name": "r²SCAN, from cells of slightly less and more volume with the shape and atoms relaxed, at 0 K", "program": "our DFT code", "known_error": "In our tests of r²SCAN on three strongly magnetic metals, the net moment's fall with pressure was within 12% of the measured one in two of them, but three times too small in YFe₂, and in 29 crystals whose d ln m/d ln V was 1 or more, another meta-GGA found no magnetic order in half, and typically differed by a factor of two in the rest; none of those tests used our PAW files with 4f in the core."}, "notes": ["The remaining notes are on the crystal's structure and ground state.", "Pr is calculated as trivalent, with its 4f electrons held in the core, so their moment and levels are left out. Its PAW file is pslibrary's, regenerated with an added f projector that was set by agreement with VASP.", "r²SCAN puts the magnetic metals Cr, Fe and Co too low in energy beside many of their compounds, so one that has been made can seem unstable, most of all where that element is among its competing phases.", "r²SCAN can give a metal moments that are too large, or that the real one lacks, and can choose the wrong order."], "structure": {"origin_choice": 2, "cell": {"a": 7.146, "c": 3.865}, "sites": [["Pr", "2a", 0.25, 0.25, 0.25], ["Fe", "8g", 0.1153, 0.6338, 0.1356], ["B", "8g", 0.0504, 0.9174, 0.1393]], "relaxed_in": "r²SCAN", "starting_structure": "a calculated one from the Materials Project"}, "values": {"log_moment_slope_with_log_volume": 2.35, "hydrostatic_bulk_modulus_GPa": 156}, "ground_state": {"method": "r²SCAN", "program": "our DFT code", "energy_above_hull_meV_per_atom": 53, "magnetic_order_without_4f_moments": "antiferromagnetic"}, "notes_on_the_results": {"notes": ["With 2% less and more volume (steps of 0.02 in ln V), and the shape and atoms relaxed, in the same magnetic order, the pressure changes by +3.26 and −2.98 GPa, which is a bulk modulus of 156 GPa. Each 1% of volume changes a by 0.35% and c by 0.31%.", "The integral of the spin density's size, which is 0.97 μB per atom, changes by −4.80% when squeezed and by +4.59% when stretched, so d ln m/d ln V is 2.35."]}, "run_times": {"this_property": ["Our DFT code, r²SCAN relaxation in a fixed cell, 5 runs (36 atoms, 256 k-points, spin-polarised): from 21 s (1 step) to 4.1 min (4 steps) on 16 vCPUs, summing to 7.7 min."]}}